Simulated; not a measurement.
{"formula": "Ta2MnFeIr2Zn2", "space_group": "P-4m2", "property": "relaxed structure and formation energy", "method": {"name": "r²SCAN", "program": "dft", "known_error": "On magnetic metals in our tests, it missed measured formation enthalpies by 0.08 eV per atom and volumes by 2% on average. Its competing phases and elements may have used any of our builds. Put on one zero, their energies agreed within 0.13 meV per atom in nine of ten, but about one magnetic run in fifty ended in another state."}, "notes": ["A learned potential took the relaxation's first steps, and DFT finished it. No distortion of lower symmetry was looked for, except any that an order of spins or orbitals brings, so the crystal may be unstable against one.", "The values with spin–orbit coupling rest on a further run, with no atom moved and the spins started along c. All the others leave it out.", "The hull is built from a list of measured and predicted phases of these elements, in the same method. Most of those were relaxed by a learned potential and then loosely by DFT, which in a few left the potential's cell as it was.", "In our tests the cohesive energies of 22 transition metals missed by 0.4 eV per atom on average, and a compound carries its elements' errors in proportion.", "The states at the Fermi level are averaged over about 0.1 eV.", "A label such as Ir1 counts that element's sites, in the structure's order.", "Our list of phases has no other structure of this formula, so none was compared.", "r²SCAN puts the magnetic metals Cr, Fe and Co too low in energy beside many of their compounds, so one that has been made can seem unstable, most of all where that element is among its competing phases. In our tests, the formation energies of CoSb, Co₂P, Zr₂Co, HfCo₂, FeGe, FeSi and Cr₃Si lay about 0.1 to 0.2 eV per atom above measured ones, but those of Pt's alloys with Cr or Fe (CrPt₃, FePt, FePt₃ and Fe₃Pt) lay about as far below.", "r²SCAN can give a metal moments that are too large, or that the real one lacks, and can choose the wrong order."], "values": {"formation_energy_eV_per_atom": -0.343, "energy_above_hull_meV_per_atom": 54, "cohesive_energy_eV_per_atom": 5.47, "band_gap_eV": 0.0, "states_at_fermi_level_per_eV_per_atom": 0.53, "unenhanced_sommerfeld_coefficient_mJ_per_K2_per_mol_of_atoms": 1.25, "density_g_per_cm3": 14.09, "volume_Å3_per_atom": 14.56, "magnetic_order": "ferrimagnetic", "kind_of_order_is_decided_in_this_method": true, "net_moment_μB_per_formula_unit": 1.51, "formation_energy_with_spin_orbit_eV_per_atom": -0.348, "band_gap_with_spin_orbit_eV": 0.0, "states_at_fermi_level_with_spin_orbit_per_eV_per_atom": 0.55, "dimensions_of_bonding": 3, "is_polar": false, "nearest_neighbours_Å": {"Ta–Fe": 2.63, "Ta–Ir": 2.63, "Fe–Zn": 2.65, "Ir–Zn": 2.65, "Mn–Zn": 2.68}, "neighbours": {"Ta": "2 Fe at 2.63 Å, 4 Ir (2 at 2.63 and 2 at 2.70 Å), 2 Mn at 2.70 Å and 5 Zn at 3.05 Å", "Mn": "4 Zn at 2.68 Å, 4 Ta at 2.70 Å and 6 Ir (4 at 3.05 and 2 at 3.14 Å)", "Fe": "4 Ta at 2.63 Å, 4 Zn at 2.65 Å and 6 Ir (4 at 3.05 and 2 at 3.14 Å)", "Ir1": "4 Zn at 2.68 Å, 4 Ta at 2.70 Å, 4 Mn at 3.05 Å and 2 Fe at 3.14 Å", "Ir2": "4 Ta at 2.63 Å, 4 Zn at 2.65 Å, 4 Fe at 3.05 Å and 2 Mn at 3.14 Å", "Zn": "2 Fe at 2.65 Å, 4 Ir (2 at 2.65 and 2 at 2.68 Å), 2 Mn at 2.68 Å and 5 Ta at 3.05 Å"}, "lowest_mixture_of_other_formulas": [{"formula": "TaIrZn", "space_group": "Cmcm", "share_of_atoms": 0.625, "formation_energy_eV_per_atom": -0.508, "structure_is_from": "Alexandria"}, {"formula": "Fe", "share_of_atoms": 0.125}, {"formula": "Mn3Ir", "space_group": "Pm-3m", "share_of_atoms": 0.111, "formation_energy_eV_per_atom": -0.363, "structure_is_by_analogy": true}, {"formula": "MnZn", "space_group": "Pm-3m", "share_of_atoms": 0.083, "formation_energy_eV_per_atom": -0.111, "structure_is_from": "the Materials Project"}, {"formula": "Ta3Ir", "space_group": "Pm-3n", "share_of_atoms": 0.056, "formation_energy_eV_per_atom": -0.542, "structure_is_by_analogy": true}], "energy_above_that_mixture_meV_per_atom": 54}, "structure": {"cell": {"a": 4.307, "c": 6.277}, "sites": [["Ta", "2g", 0, 0.5, 0.2605], ["Mn", "1a", 0, 0, 0], ["Fe", "1c", 0.5, 0.5, 0.5], ["Ir", "1b", 0.5, 0.5, 0], ["Ir", "1d", 0, 0, 0.5], ["Zn", "2g", 0, 0.5, 0.7465]], "relaxed_in": "r²SCAN", "before_relaxation": {"source": "a calculated one from the Open Quantum Materials Database", "space_group": "P-4m2", "cell": {"a": 4.32, "c": 6.093}, "sites": [["Ta", "2g", 0, 0.5, 0.2504], ["Mn", "1a", 0, 0, 0], ["Fe", "1c", 0.5, 0.5, 0.5], ["Ir", "1b", 0.5, 0.5, 0], ["Ir", "1d", 0, 0, 0.5], ["Zn", "2g", 0, 0.5, 0.75]]}}, "notes_on_the_results": {"notes": ["The formation energy is relative to bcc Ta, antiferromagnetic δ-Mn (lower in r²SCAN than its usual form), ferromagnetic bcc Fe, fcc Ir and hcp Zn."]}, "run_times": {"relaxation_and_ground_state": ["The learned potential PET-OMat, first guess at the structure, which DFT may not use (8 atoms): 10 s on 4 vCPUs (AMD EPYC).", "r²SCAN single point, 12 runs (spin-polarised): from 12 s (8 atoms, 256 k-points, light settings) to 47 s (8 atoms, 720 k-points) on 4 vCPUs (AMD EPYC), summing to 6.0 min.", "r²SCAN single point, 8 runs (spin-polarised): from 13 s (16 atoms, 128 k-points, light settings) to 41 s (16 atoms, 360 k-points) on 16 vCPUs (AMD EPYC), summing to 3.1 min.", "r²SCAN relaxation, 8 runs (spin-polarised): from 16 s (8 atoms, 360 k-points, 5 steps) to 71 s (16 atoms, 243 k-points, 7 steps) on 16 vCPUs (AMD EPYC), summing to 4.0 min.", "r²SCAN single point (8 atoms, 256 k-points, spin-polarised, light settings): 47 s on 4 vCPUs (AMD EPYC).", "r²SCAN single point with band energies (8 atoms, 720 k-points, bands at 186 k-points, spin-polarised): 32 s on 16 vCPUs (AMD EPYC).", "r²SCAN single point with density of states (8 atoms, 245 k-points, 1,960-point k-mesh for the density of states, spin-polarised): 21 s on 16 vCPUs (AMD EPYC).", "r²SCAN+SOC single point with density of states (8 atoms, 245 k-points, 1,960-point k-mesh for the density of states): 42 s on 16 vCPUs (AMD EPYC).", "Together these used 2.8 vCPU-hours."]}}